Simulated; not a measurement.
{"formula": "CaPdIn", "space_group": "Pnma", "property": "shifts of the vibrations at Γ with pressure", "method": {"name": "harmonic modes at Γ, from force constants by perturbation theory in r²SCAN, in cells with 2% less and more volume, with the shape and atoms relaxed", "program": "The DFT code, with our own scripts for the modes and their slopes", "known_error": "In our only test on a metal, Sb, the slope was nearly twice the measured one, while in 14 insulators without moments, half of 62 measured slopes, all under 10 cm⁻¹ per GPa, were met within 0.4."}, "notes": ["A Grüneisen parameter is −d ln ν/d ln V, and a slope is that times the frequency over the bulk modulus, both at zero pressure and 0 K.", "In our tests, two codes' Grüneisen parameters differed by up to 0.15 for lines above 170 cm⁻¹, and mostly by up to 0.4 for those from 90 to 150, and none under 90 was compared. For a line near 90 cm⁻¹ that pressure softens fast, they were −5.9 and −4.4.", "In our tests on 20 non-magnetic metals in r²SCAN, 1.5 times the k-points along each axis changed the highest line's Grüneisen parameter by 3% or less in 18, and by 10 and 14% in the other two.", "The k-points can move a metal's low modes far: in our tests a denser mesh raised one by half in one metal, and made a large imaginary one real in another."], "caution": "Some of these results are doubtful; see the notes after them.", "structure": {"cell": {"a": 7.318, "b": 4.395, "c": 8.444}, "sites": [["Ca", "4c", 0.0323, 0.25, 0.1786], ["Pd", "4c", 0.2697, 0.25, 0.8736], ["In", "4c", 0.1469, 0.25, 0.5623]], "relaxed_in": "r²SCAN", "starting_structure": "a calculated one from the Materials Project"}, "values": {"highest_mode_slope_cm-1_per_GPa": 4.8, "highest_mode_gruneisen_parameter": 1.71, "least_gruneisen_parameter_of_modes_from_50_cm-1": 0.8, "modes": [{"frequency_cm-1": 62, "symmetry": "Ag", "allowed_in": "Raman", "gruneisen_parameter": 1.0, "slope_cm-1_per_GPa": 0.9, "kinetic_energy_and_motion": "Pd 65%, In 32%"}, {"frequency_cm-1": 66, "symmetry": "B1u", "allowed_in": "infrared", "gruneisen_parameter": 0.8, "slope_cm-1_per_GPa": 0.8, "kinetic_energy_and_motion": "Pd 56%, In 41%"}, {"frequency_cm-1": 72, "symmetry": "Ag", "allowed_in": "Raman", "gruneisen_parameter": 1.8, "slope_cm-1_per_GPa": 1.9, "kinetic_energy_and_motion": "Pd 53%, In 36%"}, {"frequency_cm-1": 74, "symmetry": "Au", "allowed_in": "neither Raman nor infrared", "gruneisen_parameter": 1.2, "slope_cm-1_per_GPa": 1.3, "kinetic_energy_and_motion": "Pd 51%, In 49%"}, {"frequency_cm-1": 75, "symmetry": "B3g", "allowed_in": "Raman", "gruneisen_parameter": 2.1, "slope_cm-1_per_GPa": 2.3, "kinetic_energy_and_motion": "Pd 62%, In 38%"}, {"frequency_cm-1": 86, "symmetry": "B1g", "allowed_in": "Raman", "gruneisen_parameter": 1.5, "slope_cm-1_per_GPa": 1.9, "kinetic_energy_and_motion": "Pd 60%, In 39%"}, {"frequency_cm-1": 90, "symmetry": "B2g", "allowed_in": "Raman", "gruneisen_parameter": 1.0, "slope_cm-1_per_GPa": 1.3, "kinetic_energy_and_motion": "Pd 68%, In 32%"}, {"frequency_cm-1": 97, "symmetry": "B3u", "allowed_in": "infrared", "gruneisen_parameter": 1.2, "slope_cm-1_per_GPa": 1.8, "kinetic_energy_and_motion": "In 46%, Pd 37%, Ca 17%"}, {"frequency_cm-1": 106, "symmetry": "B3u", "allowed_in": "infrared", "gruneisen_parameter": 2.1, "slope_cm-1_per_GPa": 3.3, "kinetic_energy_and_motion": "Pd 43%, In 37%, Ca 21%"}, {"frequency_cm-1": 111, "symmetry": "B1u", "allowed_in": "infrared", "gruneisen_parameter": 1.9, "slope_cm-1_per_GPa": 3.0, "kinetic_energy_and_motion": "In 61%, Pd 37%"}, {"frequency_cm-1": 112, "symmetry": "B2g", "allowed_in": "Raman", "gruneisen_parameter": 1.8, "slope_cm-1_per_GPa": 3.0, "kinetic_energy_and_motion": "In 65%, Pd 25%"}, {"frequency_cm-1": 114, "symmetry": "Ag", "allowed_in": "Raman", "gruneisen_parameter": 1.7, "slope_cm-1_per_GPa": 2.9, "kinetic_energy_and_motion": "In 59%, Pd 32%"}, {"frequency_cm-1": 116, "symmetry": "B1g", "allowed_in": "Raman", "gruneisen_parameter": 1.7, "slope_cm-1_per_GPa": 3.0, "kinetic_energy_and_motion": "In 38%, Ca 32%, Pd 31%"}, {"frequency_cm-1": 121, "symmetry": "B2g", "allowed_in": "Raman", "gruneisen_parameter": 2.3, "slope_cm-1_per_GPa": 4.2, "kinetic_energy_and_motion": "In 54%, Pd 39%"}, {"frequency_cm-1": 126, "symmetry": "Au", "allowed_in": "neither Raman nor infrared", "gruneisen_parameter": 1.9, "slope_cm-1_per_GPa": 3.7, "kinetic_energy_and_motion": "In 49%, Pd 47%"}, {"frequency_cm-1": 127, "symmetry": "B2u", "allowed_in": "infrared", "gruneisen_parameter": 1.9, "slope_cm-1_per_GPa": 3.5, "kinetic_energy_and_motion": "Pd 57%, In 41%"}, {"frequency_cm-1": 128, "symmetry": "B2g", "allowed_in": "Raman", "gruneisen_parameter": 2.2, "slope_cm-1_per_GPa": 4.1, "kinetic_energy_and_motion": "Pd 67%, In 33%"}, {"frequency_cm-1": 131, "symmetry": "B3u", "allowed_in": "infrared", "gruneisen_parameter": 2.6, "slope_cm-1_per_GPa": 5.0, "kinetic_energy_and_motion": "Pd 66%, In 18%, Ca 16%"}, {"frequency_cm-1": 133, "symmetry": "B1u", "allowed_in": "infrared", "gruneisen_parameter": 2.3, "slope_cm-1_per_GPa": 4.6, "kinetic_energy_and_motion": "Pd 49%, Ca 43%"}, {"frequency_cm-1": 138, "symmetry": "B3g", "allowed_in": "Raman", "gruneisen_parameter": 2.0, "slope_cm-1_per_GPa": 4.0, "kinetic_energy_and_motion": "In 61%, Pd 36%"}, {"frequency_cm-1": 138, "symmetry": "Au", "allowed_in": "neither Raman nor infrared", "gruneisen_parameter": 1.9, "slope_cm-1_per_GPa": 3.9, "kinetic_energy_and_motion": "Ca 96%"}, {"frequency_cm-1": 142, "symmetry": "Ag", "allowed_in": "Raman", "gruneisen_parameter": 2.2, "slope_cm-1_per_GPa": 4.7, "kinetic_energy_and_motion": "Ca 88%"}, {"frequency_cm-1": 150, "symmetry": "B3u", "allowed_in": "infrared", "gruneisen_parameter": 2.0, "slope_cm-1_per_GPa": 4.5, "kinetic_energy_and_motion": "Ca 68%, In 23%"}, {"frequency_cm-1": 152, "symmetry": "Ag", "allowed_in": "Raman", "gruneisen_parameter": 2.2, "slope_cm-1_per_GPa": 5.1, "kinetic_energy_and_motion": "In 54%, Pd 43%"}, {"frequency_cm-1": 153, "symmetry": "B2u", "allowed_in": "infrared", "gruneisen_parameter": 2.0, "slope_cm-1_per_GPa": 4.5, "kinetic_energy_and_motion": "Ca 83%"}, {"frequency_cm-1": 163, "symmetry": "B3g", "allowed_in": "Raman", "gruneisen_parameter": 1.6, "slope_cm-1_per_GPa": 3.8, "kinetic_energy_and_motion": "Ca 96%"}, {"frequency_cm-1": 166, "symmetry": "B3u", "allowed_in": "infrared", "gruneisen_parameter": 1.7, "slope_cm-1_per_GPa": 4.2, "kinetic_energy_and_motion": "Ca 63%, In 32%"}, {"frequency_cm-1": 168, "symmetry": "B1u", "allowed_in": "infrared", "gruneisen_parameter": 1.8, "slope_cm-1_per_GPa": 4.5, "kinetic_energy_and_motion": "In 42%, Ca 41%, Pd 17%"}, {"frequency_cm-1": 172, "symmetry": "B1g", "allowed_in": "Raman", "gruneisen_parameter": 1.96, "slope_cm-1_per_GPa": 5.0, "kinetic_energy_and_motion": "Ca 68%, In 23%"}, {"frequency_cm-1": 177, "symmetry": "B2g", "allowed_in": "Raman", "gruneisen_parameter": 1.6, "slope_cm-1_per_GPa": 4.2, "kinetic_energy_and_motion": "Ca 95%"}, {"frequency_cm-1": 182, "symmetry": "B1u", "allowed_in": "infrared", "gruneisen_parameter": 2.12, "slope_cm-1_per_GPa": 5.8, "kinetic_energy_and_motion": "Ca 94%"}, {"frequency_cm-1": 184, "symmetry": "Ag", "allowed_in": "Raman", "gruneisen_parameter": 1.58, "slope_cm-1_per_GPa": 4.3, "kinetic_energy_and_motion": "Ca 85%"}, {"frequency_cm-1": 190, "symmetry": "B2g", "allowed_in": "Raman", "gruneisen_parameter": 1.71, "slope_cm-1_per_GPa": 4.8, "kinetic_energy_and_motion": "Ca 88%"}], "bulk_modulus_GPa": 67, "percent_change_of_axes_for_1_percent_of_volume": {"a": 0.46, "b": 0.32, "c": 0.22}}, "ground_state": {"method": "r²SCAN", "program": "dft", "energy_above_hull_meV_per_atom": 0, "magnetic_order": "none"}, "notes_on_the_results": {"notes": ["If it's really a metal, free electrons largely hide the infrared lines.", "A separate calculation of its harmonic spectrum, by frozen waves, found no imaginary mode at its own wavevectors."]}, "run_times": {"this_property": ["r²SCAN relaxation in a fixed cell, 8 runs (12 atoms, 320 k-points): from 16 s (2 steps) to 31 s (4 steps) on 16 vCPUs (AMD EPYC), summing to 2.8 min.", "r²SCAN DFPT Γ-point phonons with their ground state, 3 runs (12 atoms, 320 k-points): 17 to 21 min each on 16 vCPUs (AMD EPYC), summing to 58 min.", "Together these used 16 vCPU-hours."]}}